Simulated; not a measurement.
{"formula": "Na4Sc3US8", "space_group": "R-3m", "property": "band gap", "method": {"name": "HSE06, without phonons or spin–orbit coupling", "program": "dft", "known_error": "We have no test on such magnets, and in our tests on four magnetic dioxides of actinides HSE06 missed the measured gap by 0.3 eV on average."}, "notes": ["Whether the gap is direct is left open, since the calculated cell is nearly 4 copies of a smaller one, whose bands it folds together.", "HSE06 with spin–orbit coupling isn't set up here for magnets.", "Spin–orbit coupling, which is left out, splits a partly filled f shell, and may change this gap markedly.", "The remaining notes are on the crystal's structure and ground state.", "A partly filled 5f shell has several states in r²SCAN, and a calculation can end in one that is up to 0.1 eV per atom above the lowest, with another gap and another ranking of the magnetic orders.", "The ground state's moments on uranium are the spins alone, without the orbital moments that spin–orbit coupling brings. The real moments on uranium, and their order, may be quite different, or they may vanish.", "r²SCAN puts the filled 5f levels of uranium too high and the empty ones too low, which can close a gap, and then makes its magnetic order unreliable.", "r²SCAN can give a metal moments that are too large, or that the real one lacks, and can choose the wrong order."], "caution": "The crystal's structure or ground state is in some doubt; see the notes after the results.", "structure": {"cell": {"a": 7.676, "c": 19.786}, "sites": [["Na", "3a", 0, 0, 0], ["Na", "9e", 0.5, 0, 0], ["Sc", "9d", 0.5, 0, 0.5], ["U", "3b", 0, 0, 0.5], ["S", "6c", 0, 0, 0.2387], ["S", "18h", 0.1597, 0.8403, 0.0922]], "relaxed_in": "r²SCAN", "starting_structure": "a calculated one from the Alexandria database"}, "values": {"band_gap_eV": 0.35, "gap_type": null, "least_direct_gap_eV": null, "band_gap_with_spin_orbit_eV": null}, "ground_state": {"method": "r²SCAN", "program": "dft", "energy_above_hull_meV_per_atom": 19, "band_gap_eV": 0.0, "band_gap_with_spin_orbit_eV": 0.0, "magnetic_order": "ferromagnetic", "kind_of_order_is_decided_in_this_method": false}, "notes_on_the_results": {"notes": ["The remaining notes are on the crystal's structure and ground state.", "The magnetic order is undecided, since the lowest states are too close to rank with confidence.", "The ground state's bands, in r²SCAN, touch or overlap only slightly, and that functional can close a real gap."]}, "run_times": {"this_property": ["HSE06 single point with band energies, 3 runs (16 atoms, 4×4×4 k-mesh, bands at 3 k-points, spin-polarised): 4.5 to 11 min each on 16 vCPUs, summing to 23 min.", "HSE06 single point with band energies (16 atoms, 4×4×4 k-mesh, bands at 3 k-points, spin-polarised): 3.1 min on 32 vCPUs (Intel Xeon).", "PBEsol+U single point, 2 runs (16 atoms, 2×2×2 k-mesh, spin-polarised): 14 to 24 s each on 4 vCPUs (Intel Xeon).", "PBEsol+U search for the lowest filling of the orbitals (16 atoms, 2×2×2 k-mesh, spin-polarised, light settings): 2.0 min on 4 vCPUs (Intel Xeon).", "Together these used 8.1 vCPU-hours."]}}